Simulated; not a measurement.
{"formula": "BPSe4", "space_group": "I222", "property": "lattice thermal conductivity", "of": {"temperature_K": 600}, "method": {"name": "the phonons' Boltzmann equation by relaxation times, with three-phonon and isotope scattering, and wave-like tunnelling between branches, on forces from r²SCAN+rVV10", "program": "The DFT code and phono3py 4.13, with our own scripts for the force constants", "known_error": "In our tests near 300 K, some in PBEsol, crystals that were too anharmonic for this method or had imaginary modes came out at 0.3 to 4 times the measured value."}, "notes": ["The crystal is taken as perfectly ordered, and any mixing of its elements on one kind of site, as in a solid solution, would usually lower the conductivity, and greatly if their masses differ widely.", "Wavevectors q are in the reciprocal axes of the conventional cell.", "The remaining notes are on the crystal's structure and ground state.", "The gap in r²SCAN+rVV10 is typically 20 to 30% too narrow, by our tests."], "caution": "Some of these results are doubtful; see the notes after them.", "values": {"conductivity_W_per_m_K": null}, "structure": {"cell": {"a": 5.628, "b": 6.115, "c": 8.732}, "sites": [["B", "2a", 0, 0, 0], ["P", "2b", 0.5, 0, 0], ["Se", "8k", 0.2314, 0.1993, 0.1213]], "relaxed_in": "r²SCAN+rVV10", "starting_structure": "a calculated one from the Alexandria database"}, "ground_state": {"method": "r²SCAN+rVV10", "program": "dft", "energy_above_hull_meV_per_atom": 65, "magnetic_order": "none"}, "notes_on_the_results": {"notes": ["The conductivity isn't settled, since the fitted force constants give imaginary phonons, among them a long sound wave of 4i cm⁻¹ at q = (0, 2/11, 0) (in the Brillouin zone of I222), moving the atoms mostly along a, with 88% of its kinetic energy on Se, which may be the fit's error or a real instability.", "With the imaginary modes simply left out, phono3py gives 3.1 W/(m K) at 600 K, as a mean over directions, with principal values from 0.48 to 8.2. That is by relaxation times and tunnelling, and without four-phonon scattering. It may be far off, and counts as no value. In our test in DFT, five real crystals with modes of up to 110i cm⁻¹ came out at 0.3 to 1.9 times their measured conductivities.", "In its harmonic spectrum, by frozen waves, a mode at Γ or on the zone's boundary is too soft, beside the calculation's noise, to be sure of its frequency or that it's real."]}, "run_times": {"this_property": ["Drawing of randomly displaced supercells: 2 s on 4 vCPUs (AMD EPYC).", "r²SCAN+rVV10 single point, 72 runs: from 5 s (18 atoms, 36 k-points) to 24 s (30 atoms, 16 k-points) on 16 vCPUs, summing to 14 min.", "r²SCAN+rVV10 single point, 176 runs: from 13 s (18 atoms, 12 k-points) to 44 s (30 atoms, 2×2×2 k-mesh) on 4 vCPUs (Intel Xeon), summing to 66 min.", "r²SCAN DFPT permittivity and Born charges with their ground state (6 atoms, 144 k-points, further k-points of its own for the field's response): 18 s on 16 vCPUs (Intel Xeon).", "phono3py, harmonic phonons, after a fit of force constants to given forces (6 atoms, 2,002 q-points): 34 s on 16 vCPUs (AMD EPYC).", "phono3py, phonon Boltzmann transport by relaxation times with three-phonon scattering, after a fit of force constants to given forces (6 atoms, 2,002 q-points): 3.1 min on 16 vCPUs (AMD EPYC).", "Together these used 9.2 vCPU-hours."]}}